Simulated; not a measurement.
{"formula": "Ag2HgGeTe2Se2", "space_group": "C2", "property": "lattice thermal conductivity", "of": {"temperature_K": 300}, "method": {"name": "the phonons' Boltzmann equation with three-phonon, four-phonon and isotope scattering, and wave-like tunnelling between branches, on forces from r²SCAN+rVV10", "program": "The DFT code, phono3py 4.13 and FourPhonon 1.3, with our own scripts for the force constants", "known_error": "In our tests near 300 K, some in PBEsol, crystals that were too anharmonic for this method or had imaginary modes came out at 0.3 to 4 times the measured value."}, "notes": ["Te and Se are ordered here on sites with like surroundings, over which a real sample may mix them at random. The conductivity is the ordered model's. Scattering by disorder is left out, so the disordered alloy's may be several times lower, above all where it mixes unlike masses.", "Wavevectors q are in the reciprocal axes of the conventional cell.", "The values leave out spin–orbit coupling.", "The remaining notes are on the crystal's structure and ground state.", "The ground state's two gaps alone don't show whether spin–orbit coupling has inverted the bands.", "r²SCAN+rVV10 puts Cu's and Ag's filled d levels too high, so such a compound's gap is typically 0.6 to 1.1 eV too narrow, and can close."], "caution": "Some of these results are doubtful; see the notes after them.", "values": {"conductivity_W_per_m_K": null}, "structure": {"cell": {"a": 13.499, "b": 6.108, "c": 6.079, "beta": 115.28}, "sites": [["Ag", "4c", 0.2451, 0, 0.2891], ["Hg", "2a", 0, 0.4065, 0], ["Ge", "2b", 0, 0.9214, 0.5], ["Te", "4c", 0.1357, 0.1824, 0.8364], ["Se", "4c", 0.1112, 0.7208, 0.3556]], "relaxed_in": "r²SCAN+rVV10", "starting_structure": "a calculated one from the Open Quantum Materials Database"}, "ground_state": {"method": "r²SCAN+rVV10", "program": "dft", "energy_above_hull_meV_per_atom": 32, "magnetic_order": "none"}, "notes_on_the_results": {"notes": ["The conductivity isn't settled, since at 300 K the calculated widths of its phonons are on average 11.6% of their frequencies, and we trust this perturbation theory only up to 8%. Without four-phonon scattering, whose calculated rates are unsure once they are so high, the mean width would be 7.1%. The fitted force constants give no imaginary phonon.", "The solution itself came to 0.25 W/(m K), as a mean over directions. That and the figures below may be far off, and count as no values. In our tests, crystals that were too anharmonic mostly came out at 0.4 to 0.9 times their measured conductivities, but CuI at 4 times. The force constants were fitted to the forces in 178 randomly displaced supercells, without the long-range forces of Born charges, for which the crystal's gap in r²SCAN+rVV10 is too narrow.", "By direction, the solution came to 0.26 W/(m K) along a, 0.23 along b and 0.26 along c, and its principal values are 0.23, 0.24 and 0.26. The lowest lies along b.", "The heat capacity is 1.42 MJ/(m³ K). In displacements as large as classical thermal motion's, the cubic forces are 26% of the harmonic ones. The strongest bonds set that figure, which says little of a loosely held atom. Over all the modes, most of which carry little heat, the phonons' widths are on average 11.6% of their frequencies, and would be 7.1% without four-phonon scattering. Four-phonon collisions make 40% of the scattering of those that carry the heat.", "Half of the heat is carried by phonons below 20 cm⁻¹, and nine tenths below 73, in a spectrum that reaches 270 and whose widest gap runs from 179 to 210. Half is carried by free paths of over 1.7 nm, in modes that hold 1.4% of the heat capacity. Half is carried by phonons that are faster than 1.1 km/s, and half by those that live longer than 2.3 ps. These medians follow whichever modes still carry the heat, so more scattering can raise them.", "By frequency, in steps of 20 cm⁻¹ from zero, the shares of the heat are 50, 19, 12, 11, 2 and 1%, with 5% above 120. By branch, counted from the lowest at each wavevector, the first 6 carry 26, 22, 10, 5, 4 and 3%, and the other 18 together 29%.", "These are the 8 modes with the largest shares of the heat on this mesh of 1,430 wavevectors, each with its number of equivalent wavevectors, its frequency, speed and lifetime, and their joint share: branch 1 at q = (0, 0, 1/13), ×2, 5 cm⁻¹, 2.0 km/s, 29 ps, 4.5%; branch 1 at q = (1/5, 0, −1/13), ×2, 3 cm⁻¹, 1.8 km/s, 28 ps, 3.8%; branch 2 at q = (0, 1/11, 0), ×2, 8 cm⁻¹, 1.6 km/s, 22 ps, 2.5%; branch 1 at q = (1/5, 0, 0), ×2, 8 cm⁻¹, 1.4 km/s, 28 ps, 2.4%; branch 2 at q = (1/5, 0, 0), ×2, 9 cm⁻¹, 1.6 km/s, 18 ps, 2.0%; branch 2 at q = (0, 1/11, 1/13), ×4, 10 cm⁻¹, 1.5 km/s, 11 ps, 1.8%; branch 1 at q = (1/5, 1/11, −1/13), ×4, 7 cm⁻¹, 1.4 km/s, 12 ps, 1.5%; branch 3 at q = (0, 0, 1/13), ×2, 14 cm⁻¹, 2.4 km/s, 6.9 ps, 1.5%. The modes nearest Γ also stand for the longer waves that the mesh misses, so their shares, and those of the lowest frequencies, depend on the mesh. The four-phonon rates are sampled at random, so the lifetime and share of a mode that is scattered mostly that way can be far off.", "It would be 40% higher without four-phonon scattering, the same with one isotope of each element, and the same by relaxation times, which treat every collision as resisting the flow. Tunnelling between modes gives 54% of it, or 0.13 W/(m K), which is left out of the shares of the heat above. Our own correction for the longest sound waves, which phono3py's mesh samples poorly, gives 6% of the conductivity. In grains of 100 nm, whose walls scatter every phonon, it is 0.23 W/(m K), or 92% as much. That includes 0.13 W/(m K) of tunnelling, which was calculated again with the walls' scattering added to the modes' widths. Of the heat in those grains, tunnelling aside, half is carried below 23 cm⁻¹ and nine tenths below 75, and the lowest three branches carry 55%. With tunnelling, the conductivity within such a grain is 0.24 W/(m K) along a, 0.22 along b and 0.24 along c. Tunnelling isn't calculated again for the mean values without four-phonon scattering and with one isotope of each element, but is held at 0.13 W/(m K).", "By the fitted force constants, the lowest optical mode at Γ is 19 cm⁻¹, with 48% of its kinetic energy on Hg, 26% on Ag and 18% on Te; and the lowest mode of the waves that double the cell, at the zone-boundary point q = (1, 0, 0), is 10 cm⁻¹, with 64% of its kinetic energy on Ag and 26% on Te. Under 40 cm⁻¹ the fit can be off by tens of cm⁻¹, and can hide a weak instability. A mode can be low because its atoms are heavy, so these shares needn't show which atom is held most loosely.", "At 300 K its phonons are strongly damped. Heat then also shifts their frequencies, which is left out, and can change the value by a third or more.", "A separate calculation of its harmonic spectrum, by frozen waves, found no imaginary mode at its own wavevectors.", "The remaining notes are on the crystal's structure and ground state.", "The crystal's relaxation moved far from the starting structure."]}, "run_times": {"this_property": ["Drawing of randomly displaced supercells: 1 s on 4 vCPUs (AMD EPYC).", "r²SCAN+rVV10 single point, 182 runs: from 15 s (32 atoms, 16 k-points) to 73 s (40 atoms, 36 k-points) on 16 vCPUs, summing to 87 min.", "phono3py and FourPhonon, phonon Boltzmann transport with three-phonon scattering and randomly sampled four-phonon processes, after a fit of force constants to given forces (8 atoms, 1,430 three-phonon q-points): 5.0 min on 16 vCPUs (Intel Xeon).", "Together these used 25 vCPU-hours."]}}